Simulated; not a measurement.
{"formula": "C20H15FN2O2", "space_group": "P-1", "property": "band gap", "method": {"name": "HSE06, without phonons or spin–orbit coupling, but for the values that name the coupling", "program": "dft", "known_error": ""}, "notes": ["HSE06's band edges were sought on its k-mesh, at points where the ground state's bands lie at or near their edges, and where its own levels pointed to a narrower gap. So a place that symmetry doesn't fix is usually taken from those bands, and is only rough.", "Coordinates of k are in the reciprocal axes of the conventional cell."], "values": {"band_gap_eV": 3.65, "gap_type": "indirect, but nearly direct", "valence_top_at": "zone-boundary point k = (0, 0.5, 0.5)", "conduction_bottom_at": "zone-boundary point k = (0, 0, 0.5)", "least_direct_gap_eV": 3.68, "least_direct_gap_at": "near k = (0.06, 0.47, −0.28)", "band_gap_with_spin_orbit_eV": 3.65}, "structure": {"cell": {"a": 7.17, "b": 7.246, "c": 15.937, "alpha": 80.13, "beta": 78.11, "gamma": 67.36}, "sites": [["C", "2i", -0.0029, 0.2202, 0.0353], ["C", "2i", 0.0691, 0.6124, 0.6608], ["C", "2i", 0.0925, 0.5312, 0.7444], ["C", "2i", 0.0963, 0.1765, 0.5644], ["C", "2i", 0.1548, 0.0237, 0.7163], ["C", "2i", 0.1851, 0.26, 0.9946], ["C", "2i", 0.2036, 0.8751, 0.8654], ["C", "2i", 0.2377, 0.6268, 0.6005], ["C", "2i", 0.2261, 0.0953, 0.6344], ["C", "2i", 0.2795, 0.9481, 0.7804], ["C", "2i", 0.2861, 0.462, 0.7709], ["C", "2i", 0.3199, 0.3752, 0.8564], ["C", "2i", 0.3253, 0.6626, 0.1801], ["C", "2i", 0.3491, 0.5859, 0.2636], ["C", "2i", 0.4272, 0.5624, 0.625], ["C", "2i", 0.4265, 0.0875, 0.62], ["C", "2i", 0.4569, 0.4796, 0.7103], ["C", "2i", 0.4448, 0.9882, 0.3184], ["C", "2i", 0.4813, 0.9413, 0.7627], ["C", "2i", 0.509, 0.3175, 0.8808], ["H", "2i", 0.0376, 0.4795, 0.2094], ["H", "2i", 0.0557, 0.8289, 0.4123], ["H", "2i", -0.0007, 0.0271, 0.7306], ["H", "2i", 0.0807, 0.3345, 0.3587], ["H", "2i", 0.0801, 0.3327, 0.542], ["H", "2i", 0.1649, 0.0902, 0.5088], ["H", "2i", 0.2153, 0.3553, 0.0327], ["H", "2i", 0.2182, 0.6907, 0.5349], ["H", "2i", 0.1791, 0.7092, 0.1582], ["H", "2i", 0.2207, 0.5717, 0.3102], ["H", "2i", 0.3148, 0.1163, 0.9916], ["H", "2i", 0.2904, 0.9887, 0.334], ["H", "2i", 0.4219, 0.1191, 0.1877], ["H", "2i", 0.4662, 0.7391, 0.0536], ["H", "2i", 0.4429, 0.4247, 0.421], ["O", "2i", 0.0179, 0.8535, 0.8808], ["O", "2i", 0.153, 0.3553, 0.9106], ["N", "2i", 0.1595, 0.7576, -0.0012], ["N", "2i", 0.2912, 0.8205, 0.9338], ["F", "2i", 0.5001, 0.8419, 0.4586]], "relaxed_in": "r²SCAN+rVV10", "starting_structure": "a measured one from the Crystallography Open Database"}, "ground_state": {"method": "r²SCAN+rVV10", "program": "dft", "energy_above_hull_meV_per_atom": 260, "band_gap_eV": 2.93, "magnetic_order": "none"}, "notes_on_the_results": {"notes": ["Spin–orbit coupling doesn't change the gap in r²SCAN on this structure, and so is taken not to change HSE06's.", "The remaining notes are on the crystal's structure and ground state.", "Its volume ends 8% smaller than in the measured structure from which it began. The calculation leaves out thermal and zero-point expansion."]}, "run_times": {"this_property": ["HSE06 single point with band energies (80 atoms, 12 k-points, bands at 8 k-points): 70 s on 32 vCPUs (Intel Xeon).", "r²SCAN single point, 2 runs (80 atoms): 18 s (16 k-points) and 54 s (60 k-points) on 16 vCPUs (Intel Xeon).", "r²SCAN single point with band energies, 3 runs (80 atoms, 16 k-points): from 40 s (bands at 15 k-points) to 55 s (bands at 68 k-points) on 16 vCPUs (Intel Xeon), summing to 2.3 min.", "r²SCAN+SOC single point with band energies (80 atoms, 16 k-points, with a search for the band edges over many further k-points): 32 s on 16 vCPUs (AMD EPYC).", "Together these used 1.7 vCPU-hours.", "Of these, the runs added for a study of the band edges with spin–orbit coupling (methods run: r²SCAN, r²SCAN+SOC) used 64 vCPU-minutes.", "A calculation may also rest on runs that weren't added for it."]}}